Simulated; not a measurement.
{"formula": "YVGe3", "space_group": "P6_3/mmc", "property": "relaxed structure and formation energy", "method": {"name": "r²SCAN", "program": "dft", "known_error": "On magnetic metals in our tests, it missed measured formation enthalpies by 0.08 eV per atom and volumes by 2% on average. Its competing phases and elements may have used any of our builds. Put on one zero, their energies agreed within 0.13 meV per atom in nine of ten, but about one magnetic run in fifty ended in another state."}, "notes": ["A learned potential took the relaxation's first steps, and DFT finished it. No distortion of lower symmetry was looked for, except any that an order of spins or orbitals brings, so the crystal may be unstable against one.", "The hull is built from a list of measured and predicted phases of these elements, in the same method. Most of those were relaxed by a learned potential and then loosely by DFT, which in a few left the potential's cell as it was.", "In our tests the cohesive energies of 22 transition metals missed by 0.4 eV per atom on average, and a compound carries its elements' errors in proportion.", "The formation energy is relative to hcp Y (ferromagnetic in r²SCAN, unlike the real metal; the moments lower that metal by about 40 meV per Y atom), bcc V and diamond Ge.", "Our list of phases has no other structure of this formula, so none was compared.", "r²SCAN can give a metal moments that are too large, or that the real one lacks, and can choose the wrong order."], "caution": "Some of these results are doubtful; see the notes after them.", "structure": {"cell": {"a": 6.153, "c": 5.648}, "sites": [["Y", "2c", "1/3", "2/3", 0.25], ["V", "2a", 0, 0, 0], ["Ge", "6h", 0.8026, 0.6052, 0.25]], "relaxed_in": "r²SCAN", "before_relaxation": {"source": "a calculated one from the Alexandria database", "space_group": "P6_3/mmc", "cell": {"a": 6.215, "c": 5.533}, "sites": [["Y", "2c", "1/3", "2/3", 0.25], ["V", "2a", 0, 0, 0], ["Ge", "6h", 0.8044, 0.6088, 0.25]]}}, "values": {"formation_energy_eV_per_atom": -0.517, "energy_above_hull_meV_per_atom": 31, "cohesive_energy_eV_per_atom": 4.6, "band_gap_eV": 0.0, "states_at_fermi_level_per_eV_per_atom": 0.16, "unenhanced_sommerfeld_coefficient_mJ_per_K2_per_mol_of_atoms": 0.38, "density_g_per_cm3": 6.42, "volume_Å3_per_atom": 18.51, "magnetic_order": "antiferromagnetic", "kind_of_order_is_decided_in_this_method": true, "net_moment_μB_per_formula_unit": 0.0, "dimensions_of_bonding": 3, "is_polar": false, "nearest_neighbours_Å": {"Ge–Ge": 2.51, "V–Ge": 2.53, "Y–Ge": 3.09}, "neighbours": {"Y": "12 Ge (6 at 3.09 and 6 at 3.17 Å) [distorted anticuboctahedron]", "V": "6 Ge at 2.53 Å and 2 V at 2.82 Å", "Ge": "2 Ge at 2.51 Å, 2 V at 2.53 Å and 4 Y (2 at 3.09 and 2 at 3.17 Å)"}, "shortest_distances_of_other_pairs_Å": {"Y–V": 3.82}, "lowest_mixture_of_other_formulas": [{"formula": "Y3Ge5", "space_group": "Fdd2", "share_of_atoms": 0.444, "formation_energy_eV_per_atom": -0.774, "structure_is_from": "the Materials Project"}, {"formula": "YV6Ge6", "space_group": "P6/mmm", "share_of_atoms": 0.433, "formation_energy_eV_per_atom": -0.47, "structure_is_by_analogy": true}, {"formula": "Ge", "share_of_atoms": 0.122}], "energy_above_that_mixture_meV_per_atom": 31}, "notes_on_the_results": {"notes": ["The states at the Fermi level are averaged over about 0.1 eV. Its bands overlap so little that this average may be what gives it most of them, so they and the Sommerfeld coefficient are only rough.", "The relaxed crystal is itself among the listed phases, one built by analogy.", "It has no gap, as the valence and conduction bands overlap, by at least 0.20 eV."]}, "run_times": {"relaxation_and_ground_state": ["The learned potential PET-OMat, first guess at the structure, which DFT may not use (10 atoms): 13 s on 4 vCPUs (AMD EPYC).", "r²SCAN single point, 8 runs (10 atoms): from 9 s (252 k-points, light settings) to 30 s (576 k-points, spin-polarised) on 4 vCPUs (AMD EPYC), summing to 2.3 min.", "r²SCAN single point, 4 runs (spin-polarised): from 12 s (10 atoms, 576 k-points) to 34 s (20 atoms, 144 k-points, light settings) on 16 vCPUs (AMD EPYC), summing to 79 s.", "r²SCAN relaxation, 4 runs (10 atoms, 252 k-points, spin-polarised): from 13 s (6 steps) to 16 s (5 steps) on 16 vCPUs (AMD EPYC), summing to 57 s.", "r²SCAN single point (20 atoms, 126 k-points, spin-polarised, light settings): 1.8 min on 16 vCPUs (AMD EPYC).", "r²SCAN single point with band energies, 3 runs (10 atoms, 576 k-points, spin-polarised): from 15 s (bands at 14 k-points) to 30 s (bands at 549 k-points) on 16 vCPUs (AMD EPYC), summing to 70 s.", "Together these used 94 vCPU-minutes."]}}